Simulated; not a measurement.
{"formula": "Rh3SBr7", "space_group": "P3m1", "property": "relaxed structure and formation energy", "method": {"name": "r²SCAN+rVV10", "program": "dft", "known_error": "On layered crystals in our tests, it missed measured formation enthalpies by 0.08 eV per atom and volumes by 1.9% on average. Its competing phases and elements may have used any of our builds. Put on one zero, their energies agreed within 0.13 meV per atom in nine of ten, but about one magnetic run in fifty ended in another state."}, "notes": ["A learned potential took the relaxation's first steps, and DFT finished it. No distortion of lower symmetry was looked for, except any that an order of spins or orbitals brings, so the crystal may be unstable against one.", "The hull is built from a list of measured and predicted phases of these elements, in the same method. Most of those were relaxed by a learned potential and then loosely by DFT, which in a few left the potential's cell as it was.", "In our tests the cohesive energies of 22 transition metals missed by 0.4 eV per atom on average, and a compound carries its elements' errors in proportion.", "A label such as Br1 counts that element's sites, in the structure's order.", "The formation energy is relative to fcc Rh, orthorhombic S₈ and solid Br₂.", "Our list of phases has no other structure of this formula, so none was compared.", "In our tests on compounds of Rh, Ir, Pd, Pt or Au with oxygen or a halogen, the gap in r²SCAN+rVV10 was typically 30 to 50% narrower than HSE06's, which may itself be too wide."], "values": {"formation_energy_eV_per_atom": -0.551, "energy_above_hull_meV_per_atom": 25, "cohesive_energy_eV_per_atom": 3.36, "band_gap_eV": 1.19, "gap_is_direct": true, "least_direct_gap_eV": 1.19, "density_g_per_cm3": 5.64, "volume_Å3_per_atom": 24.09, "magnetic_order": "none", "dimensions_of_bonding": 2, "is_polar": true, "nearest_neighbours_Å": {"Rh–S": 2.31, "Rh–Br": 2.48}, "neighbours": {"Rh": "1 S at 2.31 Å and 5 Br (2 at 2.48, 2 at 2.51 and 1 at 2.59 Å) [RhSBr₅ octahedron, angles 86 to 97°]", "S": "3 Rh at 2.31 Å", "Br1": "3 Rh at 2.59 Å", "Br2": "2 Rh at 2.51 Å (96° apart)", "Br3": "2 Rh at 2.48 Å (89° apart)"}, "shortest_distances_of_other_pairs_Å": {"Rh–Rh": 3.49}, "lowest_mixture_of_other_formulas": [{"formula": "RhBr3", "space_group": "C2/m", "share_of_atoms": 0.849, "formation_energy_eV_per_atom": -0.563, "structure_is_from": "the Materials Project"}, {"formula": "Rh2S3", "space_group": "Pbcn", "share_of_atoms": 0.151, "formation_energy_eV_per_atom": -0.647, "structure_is_from": "the Materials Project"}], "energy_above_that_mixture_meV_per_atom": 25}, "structure": {"cell": {"a": 7.21, "c": 5.887}, "sites": [["Rh", "3d", 0.1613, 0.8387, 0], ["S", "1a", 0, 0, 0.1906], ["Br", "1b", "1/3", "2/3", 0.7544], ["Br", "3d", 0.497, 0.503, 0.2336], ["Br", "3d", 0.8382, 0.1618, 0.7535]], "relaxed_in": "r²SCAN+rVV10", "before_relaxation": {"source": "a calculated one, made by putting other elements into a structure from the Materials Project or the Crystallography Open Database and relaxing it with the learned potential PET-OMat", "space_group": "P3m1", "cell": {"a": 7.339, "c": 6.624}, "sites": [["Rh", "3d", 0.1613, 0.8387, 0], ["S", "1a", 0, 0, 0.1656], ["Br", "1b", "1/3", "2/3", 0.7822], ["Br", "3d", 0.4939, 0.5061, 0.2077], ["Br", "3d", 0.8401, 0.1599, 0.7833]]}}, "notes_on_the_results": {"notes": ["Through its 1 S and 5 Br, Rh shares edges with 4 Rh.", "The strongest bonds, judged by their lengths, form layers, and the shortest contact between those is Br–Br at 3.68 Å.", "No moments survive from a start with parallel spins.", "The band gap is direct, at K. The conduction bands are as low at M, to within 0.01 eV."]}, "run_times": {"relaxation_and_ground_state": ["The learned potential PET-MAD, first guess at the structure, which DFT may not use (11 atoms): 13 s on 4 vCPUs (AMD EPYC).", "r²SCAN+rVV10 single point (11 atoms, 48 k-points, spin-polarised): 25 s on 4 vCPUs (Intel Xeon).", "r²SCAN+rVV10 relaxation, 2 runs (11 atoms, 48 k-points): 14 s (2 steps) and 21 s (7 steps) on 4 vCPUs (Intel Xeon).", "r²SCAN+rVV10 relaxation (11 atoms, 175 k-points, 2 steps): 13 s on 16 vCPUs (Intel Xeon).", "r²SCAN+rVV10 single point with band energies, 2 runs (11 atoms, 48 k-points): 7 s (bands at 56 k-points) and 10 s (bands at 60 k-points) on 16 vCPUs.", "Together these used 13 vCPU-minutes."]}}